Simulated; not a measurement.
{"formula": "Ag2ZnIn2S5", "space_group": "Cm", "property": "lattice thermal conductivity", "of": {"temperature_K": 600}, "method": {"name": "the phonons' Boltzmann equation with three-phonon, four-phonon and isotope scattering, and wave-like tunnelling between branches, on forces from r²SCAN", "program": "The DFT code, phono3py 4.13 and FourPhonon 1.3, with our own scripts for the force constants", "known_error": "In our tests near 300 K, some in PBEsol, crystals that were too anharmonic for this method or had imaginary modes came out at 0.3 to 4 times the measured value."}, "notes": ["The crystal is taken as perfectly ordered, and any mixing of its elements on one kind of site, as in a solid solution, would usually lower the conductivity, and greatly if their masses differ widely.", "An element's sites are numbered in the order in which the structure lists them.", "Wavevectors q are in the reciprocal axes of the conventional cell.", "The remaining notes are on the crystal's structure and ground state.", "r²SCAN puts Cu's and Ag's filled d levels too high, so such a compound's gap is typically 0.6 to 1.1 eV too narrow, and can close."], "caution": "Some of these results are doubtful; see the notes after them.", "values": {"conductivity_W_per_m_K": null}, "structure": {"cell": {"a": 20.972, "b": 3.984, "c": 5.849, "beta": 106.12}, "sites": [["Ag", "2a", 0, 0, 0], ["Ag", "2a", 0.2118, 0, 0.206], ["Zn", "2a", 0.4117, 0, 0.4127], ["In", "2a", 0.6032, 0, 0.6118], ["In", "2a", 0.8092, 0, 0.8003], ["S", "2a", 0.1066, 0, 0.8678], ["S", "2a", 0.3167, 0, 0.067], ["S", "2a", 0.5033, 0, 0.2746], ["S", "2a", 0.7061, 0, 0.4747], ["S", "2a", 0.903, 0, 0.6209]], "relaxed_in": "r²SCAN", "starting_structure": "a calculated one, made by putting other elements into a structure from the Materials Project or the Crystallography Open Database and relaxing it with the learned potential PET-OMat"}, "ground_state": {"method": "r²SCAN", "program": "dft", "energy_above_hull_meV_per_atom": 21, "magnetic_order": "none"}, "notes_on_the_results": {"notes": ["The conductivity isn't settled, since in displacements as large as thermal motion's at 600 K the cubic forces are 32.9% of the harmonic ones, and we trust force constants of the lattice at rest only up to 30%. Its phonons' widths are on average 7.7% of their frequencies. The fitted force constants give no imaginary phonon.", "The solution itself came to 0.68 W/(m K), as a mean over directions. That and the figures below may be far off, and count as no values. In our tests, crystals that were too anharmonic mostly came out at 0.4 to 0.9 times their measured conductivities, but CuI at 4 times. The force constants were fitted to the forces in 142 randomly displaced supercells, with Born charges found by perturbation theory with r²SCAN.", "By direction, the solution came to 0.64 W/(m K) along a, 0.87 along b and 0.50 along c, and its principal values are 0.50, 0.66 and 0.87. The lowest lies 6° from c.", "The heat capacity is 1.73 MJ/(m³ K). In displacements as large as classical thermal motion's, the cubic forces are 33% of the harmonic ones. The strongest bonds set that figure, which says little of a loosely held atom. Over all the modes, most of which carry little heat, the phonons' widths are on average 7.7% of their frequencies, and would be 3.9% without four-phonon scattering. Four-phonon collisions make 41% of the scattering of those that carry the heat.", "Half of the heat is carried by phonons below 26 cm⁻¹, and nine tenths below 106, in a spectrum that reaches 353 and whose widest gap runs from 158 to 185. Half is carried by free paths of over 7.2 nm, in modes that hold 0.63% of the heat capacity. Half is carried by phonons that are faster than 1.7 km/s, and half by those that live longer than 4.8 ps. These medians follow whichever modes still carry the heat, so more scattering can raise them.", "By frequency, in steps of 25 cm⁻¹ from zero, the shares of the heat are 48, 18, 13, 9, 4, 2, 0, 0 and 1%, with 4% above 225. By branch, counted from the lowest at each wavevector, the first 6 carry 25, 25, 9, 3, 3 and 2%, and the other 24 together 34%.", "These are the 8 modes with the largest shares of the heat on this mesh of 990 wavevectors, each with its number of equivalent wavevectors, its frequency, speed and lifetime, and their joint share: branch 2 at q = (1/3, 0, 0), ×2, 14 cm⁻¹, 2.4 km/s, 49 ps, 3.7%; branch 1 at q = (1/3, 0, 0), ×2, 8 cm⁻¹, 1.4 km/s, 140 ps, 3.5%; branch 2 at q = (0, 1/15, 0), ×2, 14 cm⁻¹, 2.4 km/s, 41 ps, 3.3%; branch 3 at q = (1/3, 0, 0), ×2, 24 cm⁻¹, 4.2 km/s, 14 ps, 3.1%; branch 1 at q = (0, 1/15, 0), ×2, 7 cm⁻¹, 1.4 km/s, 100 ps, 2.8%; branch 2 at q = (0, 0, 1/11), ×2, 12 cm⁻¹, 2.0 km/s, 47 ps, 2.5%; branch 2 at q = (0, 1/15, 1/11), ×4, 15 cm⁻¹, 2.6 km/s, 15 ps, 2.3%; branch 1 at q = (0, 0, 1/11), ×2, 11 cm⁻¹, 2.0 km/s, 42 ps, 2.2%. The modes nearest Γ also stand for the longer waves that the mesh misses, so their shares, and those of the lowest frequencies, depend on the mesh. The four-phonon rates are sampled at random, so the lifetime and share of a mode that is scattered mostly that way can be far off.", "It would be 73% higher without four-phonon scattering, the same with one isotope of each element, and the same by relaxation times, which treat every collision as resisting the flow. Tunnelling between modes gives 26% of it, or 0.18 W/(m K), which is left out of the shares of the heat above. Our own correction for the longest sound waves, which phono3py's mesh samples poorly, gives 11% of the conductivity. In grains of 100 nm, whose walls scatter every phonon, it is 0.57 W/(m K), or 84% as much. Of the heat in those grains, tunnelling aside, half is carried below 40 cm⁻¹ and nine tenths below 122, and the lowest three branches carry 48%. With the bulk crystal's tunnelling, the conductivity within such a grain is 0.51 W/(m K) along a, 0.77 along b and 0.41 along c. Tunnelling isn't calculated again for the mean values without four-phonon scattering, with one isotope of each element and in grains, but is held at 0.18 W/(m K).", "By the fitted force constants, the lowest optical mode at Γ is 30 cm⁻¹, moving the atoms mostly along b, with 85% of its kinetic energy on Ag (55% on Ag2 and 31% on Ag1) and 13% on S; and the lowest mode of the waves that double the cell, at the zone-boundary point q = (1, 0, 0), is 21 cm⁻¹, moving the atoms mostly along b, with 41% of its kinetic energy on Ag (35% on Ag2), 27% on In (25% on In2), 21% on S and 11% on Zn. Under 40 cm⁻¹ the fit can be off by tens of cm⁻¹, and can hide a weak instability.", "At 600 K its phonons are strongly damped. Heat then also shifts their frequencies, which is left out, and can change the value by a third or more.", "A separate calculation of its harmonic spectrum, by frozen waves, found no imaginary mode at its own wavevectors."]}, "run_times": {"this_property": ["Drawing of randomly displaced supercells: 1 s on 4 vCPUs (Intel Xeon).", "r²SCAN single point, 108 runs: from 9 s (40 atoms, 2×2×2 k-mesh) to 32 s (50 atoms, 24 k-points) on 16 vCPUs (AMD EPYC), summing to 25 min.", "r²SCAN single point, 38 runs: from 21 s (30 atoms, 8 k-points) to 75 s (30 atoms, 12 k-points) on 4 vCPUs, summing to 23 min.", "r²SCAN DFPT permittivity and Born charges with their ground state (10 atoms, 160 k-points, further k-points of its own for the field's response): 94 s on 16 vCPUs (AMD EPYC).", "phono3py and FourPhonon, phonon Boltzmann transport with three-phonon scattering and randomly sampled four-phonon processes, after a fit of force constants to given forces (10 atoms, 990 three-phonon q-points): 9.2 min on 16 vCPUs (AMD EPYC).", "Together these used 11 vCPU-hours."]}}